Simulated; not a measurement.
{"formula": "La2Mg3SiP6", "space_group": "Pnma", "property": "effective masses", "method": {"name": "r²SCAN without spin–orbit coupling or phonons, as the bare bands' conductivity masses, averaged over each edge's carriers at 300 K", "program": "The DFT code and BoltzTraP2 26.3.1", "known_error": "In our tests against HSE06 with spin–orbit coupling, r²SCAN's mean masses were 8% off for the electrons of 12 semiconductors and 13% off for the holes of nine, which were mostly too light."}, "notes": ["A carrier's mass is the harmonic mean over directions.", "The distance to the next band is the least at one k-point, among the states within 0.1 eV of the edge.", "Coordinates of k are in the reciprocal axes of the conventional cell."], "caution": "The crystal's structure or ground state is in some doubt; see the notes after the results.", "structure": {"cell": {"a": 11.455, "b": 8.236, "c": 10.75}, "sites": [["La", "8d", 0.0526, 0.004, 0.1782], ["Mg", "4c", 0.1018, 0.25, 0.6066], ["Mg", "8d", 0.2474, 0.5069, 0.921], ["Si", "4c", 0.4037, 0.25, 0.088], ["P", "4c", 0.0884, 0.25, 0.9531], ["P", "4c", 0.0993, 0.25, 0.3696], ["P", "4c", 0.3765, 0.25, 0.8759], ["P", "4c", 0.4095, 0.25, 0.4665], ["P", "8d", 0.1803, 0.5255, 0.67]], "relaxed_in": "r²SCAN", "starting_structure": "a calculated one from the Open Quantum Materials Database"}, "values": {"electron_mass_mₑ": 0.59, "electron_masses_by_direction_mₑ": {"along b": 0.27, "along c": 1.0, "along a": 2.8}, "electron_density_of_states_mass_mₑ": 1.4, "effective_density_of_conduction_states_at_300_K_per_cm3": 4.1e+19, "conduction_bottom_at": "near k = (0, 0, 0.4)", "distance_to_the_next_conduction_band_eV": 0.0, "hole_mass_mₑ": 1.2, "hole_masses_by_direction_mₑ": {"along c": 0.75, "along b": 1.1, "along a": 3.5}, "hole_density_of_states_mass_mₑ": 3.7, "effective_density_of_valence_states_at_300_K_per_cm3": 1.8e+20, "valence_top_at": "near k = (0.04, 0.12, 0.33)", "distance_to_the_next_valence_band_eV": 0.0}, "ground_state": {"method": "r²SCAN", "program": "dft", "energy_above_hull_meV_per_atom": 0, "magnetic_order": "none"}, "notes_on_the_results": {"notes": ["The remaining notes are on the crystal's structure and ground state.", "In r²SCAN, a gap as narrow as this crystal's is often half the real one, or less."]}, "run_times": {"this_property": ["r²SCAN single point with band energies, 7 runs (48 atoms, 24 k-points): from 26 s (bands at 1 k-point) to 3.1 min (bands at 320 k-points) on 16 vCPUs, summing to 8.9 min.", "BoltzTraP2, band interpolation and Boltzmann transport (48 atoms, 7 bands, 589 irreducible k-points): 5 s on 4 vCPUs (AMD EPYC).", "Together these used 2.4 vCPU-hours."]}}